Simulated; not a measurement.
{"step": "NH3* → NH2* + H*", "covered_by": "NH*, 16 in the cell, or 14.4 a nm²", "face": "Mo(321)", "about": "Part of a network of reactions for the thermal atomic layer deposition of Mo on itself. The slab was cut from the crystal at rev-vdW-DF2's lattice (a = 3.149 Å), and is 8.2 Å thick, with its lowest 45% of atoms held. It has narrow (110) terraces, between close-packed steps. In rev-vdW-DF2's tests of this slab with Cl, CO and an adatom, a finer k-mesh than the energies' moved an energy of adsorption by up to 0.02 eV (0.9%), a wider cell (where the site was the same) by 0.010 eV (0.5%), and more held layers by 0.007 eV (0.4%), where the percentages are of those energies' mean size.", "method": "Plane-wave PAW DFT in our DFT code. rev-vdW-DF2 made the structures and vibrations, from starts that learned potentials proposed, and r²SCAN+rVV10, optB88-vdW and RPBE are single points on those structures. optB88-vdW is close kin to rev-vdW-DF2, so their agreement shows little. RPBE has no dispersion, so it binds large fragments too weakly, to the slab and to each other. A star marks what is adsorbed. Energies are electronic, with no zero-point energy unless they say so. PET-MAD ran with D3 dispersion. The slab is Mo66, with its lowest 30 atoms held, in a cell of 1.11 nm² by 25 Å, with a dipole correction. Its k-mesh is 2×2 shifted for structures and 3×3 for energies, which are extrapolated from a Gaussian smearing of 0.2 eV. Each energy had a search for lower electronic states. rev-vdW-DF2's also tested for a magnet, and the other methods have spin only where it found one. In a bond or a structure the slab's atoms are marked (s) and the layer's (l), and z is from the slab's highest atom under the layer alone. Atoms count as bonded within 1.22 times the sum of their covalent radii plus 0.1 Å, and hollows of different stacking aren't told apart. Wavenumbers are with the slab held still, so by the reduced mass the stretch of a bond to one of its atoms is too low, by up to about half where that atom is much the lighter. The layer is held still too, so the stretch of a heavy atom's bond to one of its light atoms can be several times too low. The layer's copies are spectators, and whatever the equation names is added to them. Every structure has that same count, which stay whole on the slab but are arranged anew, and its energy is taken against the layer alone, as its own search arranged it, which needn't be the lowest way. What is added can squeeze the spectators into the rest of a small cell, which can cost more than on a wide face at this coverage. Only a metal atom that is added, bare or in a complex, may bond to spectators, and not if one of its ligands is their like. Any other bond to one counts as another species, and so as another step. Whether such a layer would form, or last at a process's temperature, isn't tested here. Each reactant and product is at its lowest found, in a cell of its own with the whole layer.", "the_layer_alone_in_rev-vdW-DF2": {"copies_by_their_bonds": {"N to 3 Mo": 6, "N to 4 Mo": 6, "N to 2 Mo": 4}}, "search": "The learned potential PET-MAD began 18 scans and 40 guesses with the bonds half made, tried tops in 64 further arrangements of the spectators, and refined the lowest. DFT tried 1 of its lowest paths, and a lower one may exist. Moves between sites, of the spectators too, are taken to be faster than the step.", "known_errors": ["Against 15 barriers of small molecules on Ru, Rh, Ir and NiAl, derived from measurements (three are those of functionals that match molecular beams, one of them RPBE), the mean absolute error was 0.41 eV (46% of the mean size) in rev-vdW-DF2, 0.50 (55%) in r²SCAN+rVV10, 0.35 (39%) in optB88-vdW and 0.16 (18%) in RPBE. On average rev-vdW-DF2 put the 7 from the gas 0.56 eV (77%) too low, the 5 splittings on the surface 0.29 eV (31%) too low and the 3 recombinations 0.28 eV (22%) too high. In rev-vdW-DF2, 29 differences between them of over 0.2 eV (0.87 on average) were 58% off, and 86% had the right sign. So rev-vdW-DF2 missed our pass mark (0.2 eV and 25%, with differences under 50% off and 85% right in sign). RPBE met it. Trends between faces are barely tested. No measured case had a halogen, a precursor or a large ligand, or was on Mo or a silicide.", "That check is of clean faces. Among spectators only two values were checked, water's binding among O on Ru and CO's barrier to burning among O on Rh (with 0.44 of a layer, against the measured 0.5), and the mean absolute error was 0.18 eV (20% of the mean size) in rev-vdW-DF2, 0.33 (37%) in r²SCAN+rVV10, 0.18 (21%) in optB88-vdW and 0.27 (30%) in RPBE. These are too few for a pass.", "A lower arrangement may exist. A fragment that is no step's reactant has seldom had such a start.", "Of 161 random states and tops on covered faces, a search twice as long from another seed found one lower by over 0.1 eV for 29 (18%), by 1.12 eV at most, and only a higher one for 25. It found one for 1 of the 2 that had none.", "In 14 random cases with no spin in the narrower cells, VASP's r²SCAN+rVV10 gave the saddles' heights over their two ends within 0.008 eV of this program's on average (1.0% of their mean size), and 0.04 eV at worst."], "outcome": "The top is a saddle that was converged on DFT's forces, with a negative curvature along its mode. DFT relaxations from its two sides gave the structures before and after it. Those could stop at 0.05 eV/Å, so either may be a shelf and no true minimum.", "top_above_the_reactants_eV": {"covered": {"rev-vdW-DF2": 0.46, "r²SCAN+rVV10": 0.42, "optB88-vdW": 0.52, "RPBE": 0.61, "range": "0.19 eV, 38% of their mean size (0.10 eV without RPBE)"}, "clean": {"rev-vdW-DF2": 0.65, "r²SCAN+rVV10": 0.62, "optB88-vdW": 0.68, "RPBE": 0.74}}, "top_above_the_free_molecule_eV": {"covered": {"rev-vdW-DF2": -0.24, "r²SCAN+rVV10": -0.38, "optB88-vdW": -0.21, "RPBE": 0.47, "range": "0.85 eV, 262% of their mean size (0.17 eV without RPBE)", "signs": "differ, but only by RPBE's"}, "clean": {"rev-vdW-DF2": -0.54, "r²SCAN+rVV10": -0.67, "optB88-vdW": -0.51, "RPBE": -0.02}}, "top_above_the_products_eV": {"covered": {"rev-vdW-DF2": 1.85, "r²SCAN+rVV10": 1.93, "optB88-vdW": 1.87, "RPBE": 1.82, "range": "0.11 eV, 6% of their mean size (0.08 eV without RPBE)"}, "clean": {"rev-vdW-DF2": 1.95, "r²SCAN+rVV10": 2.09, "optB88-vdW": 1.99, "RPBE": 1.98}}, "reaction_energy_eV": {"covered": {"rev-vdW-DF2": -1.39, "r²SCAN+rVV10": -1.51, "optB88-vdW": -1.35, "RPBE": -1.2, "range": "0.31 eV, 23% of their mean size (0.16 eV without RPBE)", "signs": "agree"}, "clean": {"rev-vdW-DF2": -1.3, "r²SCAN+rVV10": -1.47, "optB88-vdW": -1.31, "RPBE": -1.24}}, "rise_of_the_top_from_the_clean_face_eV": {"rev-vdW-DF2": 0.3, "r²SCAN+rVV10": 0.29, "optB88-vdW": 0.3, "RPBE": 0.49, "range": "0.20 eV, 58% of their mean size (0.01 eV without RPBE)", "signs": "agree"}, "rates": {"about": "By transition-state theory, at kT/h over the highest in free energy of the top and the two sides, with no tunnelling, diffusion or count of equivalent paths. Where two fragments meet, a constant is per site, and is to be multiplied by both coverages. The adsorbate's atoms vibrate harmonically on a rigid slab, with imaginary modes and those under 50 cm⁻¹ raised to that, which understates the entropy of what is loosely bound. They leave out the layer's own vibrations and the entropy of its arrangements.", "°C": [200, 300, 400], "forward": {"rev-vdW-DF2_zero_point_change_to_the_top_eV": -0.14, "rev-vdW-DF2_prefactor_over_the_top_at_300_°C_per_s": "1.5e+12", "log10_rate_constant_per_s": {"rev-vdW-DF2": [8.8, 9.4, 9.8], "r²SCAN+rVV10": [9.2, 9.8, 10.1], "optB88-vdW": [8.1, 8.9, 9.4], "RPBE": [7.2, 8.0, 8.7], "range": [2.0, 1.8, 1.4], "range_without_RPBE": [1.1, 0.9, 0.7]}}, "backward": {"rev-vdW-DF2_zero_point_change_to_the_top_eV": -0.04, "rev-vdW-DF2_prefactor_over_the_top_at_300_°C_per_s": "1.6e+13", "log10_rate_constant_per_s": {"rev-vdW-DF2": [-6.1, -2.7, -0.3], "r²SCAN+rVV10": [-7.0, -3.4, -0.9], "optB88-vdW": [-6.4, -2.9, -0.5], "RPBE": [-5.8, -2.4, -0.1], "range": [1.2, 1.0, 0.8], "range_without_RPBE": [0.9, 0.7, 0.6]}}, "from_the_gas": {"about": "Of an ideal gas that is trapped at every collision, and then either leaves or takes this step, on 15 sites a nm². It assumes a free way to where the path begins, which may be a ready hole in the layer, so the real chance may be orders of magnitude lower.", "collisions_per_site_and_s_at_10_Pa": [20000.0, 18000.0, 16000.0], "log10_chance_per_collision_if_the_way_in_is_free": {"rev-vdW-DF2": [-0.5, -0.9, -1.2], "r²SCAN+rVV10": [0.0, -0.2, -0.4], "optB88-vdW": [-0.8, -1.2, -1.5], "RPBE": [-7.9, -7.1, -6.5], "range": [7.9, 6.9, 6.1], "range_without_RPBE": [0.8, 1.0, 1.1]}}}, "in_rev-vdW-DF2": {"apart": {"NH3*": "N to 1 Mo", "H*": "H to 2 Mo", "NH2*": "N to 2 Mo"}, "along_the_path": {"before": {"eV_against_the_top_on_the_structures_mesh": -0.45, "parting_N1–H4_Å": 1.03, "bonded": "N to 1 Mo"}, "top": {"eV_against_the_top_on_the_structures_mesh": 0.0, "parting_N1–H4_Å": 1.32, "bonded": "N to 2 Mo; H to 1 Mo"}, "after": {"eV_against_the_top_on_the_structures_mesh": -1.89, "parting_N1–H4_Å": 2.71, "bonded": "N to 2 Mo; H to 2 Mo"}}, "at_the_top": {"bonds_to_the_slab_Å": {"N1–Mo(s)": [2.24, 2.32], "H4–Mo(s)": [1.88]}, "own_bonds_Å": {"N1–H2": 1.02, "N1–H3": 1.02, "N1–H4": 1.32}, "bader_charge_e": -0.25, "bader_charges_e": {"N1": -1.03, "H2": 0.35, "H3": 0.36, "H4": 0.07}, "work_function_eV": {"the_layer_alone": 3.25, "with_it": 2.79}, "wavenumbers_cm-1": "1214i 212 239 448 546 594 867 1170 1442 1536 3344 3438", "to_the_nearest_spectators_Å": ["N1–N(l) 2.76", "N1–N(l) 2.84", "N1–N(l) 2.90"], "structure_Å": "N1 0.00 0.00 1.61; H2 0.49 0.80 2.03; H3 -0.63 -0.40 2.31; H4 0.96 -0.91 1.63; Mo(s) -1.39 0.81 -0.06; Mo(s) 0.65 -1.11 -0.22; N(l) -0.81 -2.38 0.46; N(l) 2.05 0.47 -0.29; N(l) -2.11 1.98 1.40"}}, "doubts": ["The barrier to getting through the layer from the gas has no estimate here, and may be what limits this step."], "run_times": ["a search for a fragment's layers with the learned potential PET-MAD (114 atoms): 2,376 s on 16 vCPUs (AMD EPYC).", "anneals by molecular dynamics, and relaxations with a learned potential, and not DFT (98 atoms): 132 s on one shared H100.", "relaxations with a learned potential, and not DFT (98 atoms): 1 s on one shared H100.", "rev-vdW-DF2 relaxation of a slab in our DFT code, 5 runs (98 atoms): 82 to 157 s each on 16 vCPUs (AMD EPYC).", "rev-vdW-DF2 single point on a slab in our DFT code, with a search for lower electronic states, 3 runs (98 to 102 atoms): 36 to 550 s each on 16 vCPUs (AMD EPYC).", "a search for a fragment's poses with the learned potential PET-MAD (70 atoms): 137 s on 16 vCPUs (AMD EPYC).", "a search for a step's saddles with the learned potential PET-MAD, 2 runs (70 to 102 atoms): 1,187 to 2,327 s each on 16 vCPUs (AMD EPYC, Intel Xeon).", "a search for a fragment's poses among spectators with the learned potential PET-MAD (102 atoms): 414 s on 16 vCPUs (Intel Xeon).", "rev-vdW-DF2 search for a saddle and its ends in our DFT code, with the learned potential PET-MAD choosing the steps (102 atoms): 585 s on 16 vCPUs (AMD EPYC).", "r²SCAN+rVV10 single point on a slab in our DFT code, with a search for lower electronic states, 2 runs (98 to 102 atoms): 220 to 230 s each on 16 vCPUs (AMD EPYC, Intel Xeon).", "optB88-vdW single point on a slab in our DFT code, with a search for lower electronic states, 2 runs (98 to 102 atoms): 49 to 75 s each on 16 vCPUs (AMD EPYC).", "RPBE single point on a slab in our DFT code, with a search for lower electronic states, 2 runs (98 to 102 atoms): 74 to 75 s each on 16 vCPUs (AMD EPYC, Intel Xeon).", "rev-vdW-DF2 force constants of an adsorbate by finite differences in our DFT code (102 atoms): 378 s on 16 vCPUs (AMD EPYC)."]}